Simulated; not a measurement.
{"formula": "Bi2Se2S", "space_group": "R3m", "property": "point defect", "of": {"defect": "Se vacancy", "site": ["Se", "3a", 0, 0, 0.3876]}, "method": {"name": "DD-RSH-CAM supercell at one k-point, with the atoms held where r²SCAN+rVV10 left them after a search in PBEsol, and corrected for its size", "program": "VASP 6.6.1, with our DFT code for the band gap and the permittivities, our DFT code for the step to the valence-band top, and pydefect 0.10.1 for the correction", "known_error": "Seven anion vacancies' levels were 0.2 eV from measured ones on average. Any check of this hybrid's levels against measurement, here or in the notes, used r²SCAN's step from the supercell's highest filled level to the valence-band top. None was repeated with the hybrid's own step, which is used here. That step is calculated in our DFT code, and is taken to be the same in VASP."}, "notes": ["The remaining notes are on the crystal's structure and ground state.", "The ground state's two gaps alone don't show whether spin–orbit coupling has inverted the bands.", "Without spin–orbit coupling, the gap in r²SCAN+rVV10 of a compound of Pb, Bi or Po can be far wider than the real one, as it is in PbTe and Bi₂Te₃.", "With spin–orbit coupling a gap in r²SCAN+rVV10 is usually too narrow, unless the bands are inverted, so it needn't be nearer the real one than the gap without."], "caution": "Some of these results are doubtful; see the notes after them.", "structure": {"cell": {"a": 4.104, "c": 28.899}, "sites": [["Bi", "3a", 0, 0, 0], ["Bi", "3a", 0, 0, 0.1981], ["Se", "3a", 0, 0, 0.3876], ["Se", "3a", 0, 0, 0.5985], ["S", "3a", 0, 0, 0.8168]], "relaxed_in": "r²SCAN+rVV10", "starting_structure": "a calculated one from the Open Quantum Materials Database"}, "values": {"host_band_gap_eV": 1.03, "stable_charges": [2, 0], "further_charges_may_be_stable": true, "transition_levels": [{"charges": "+2/0", "above_valence_band_eV": 0.9, "below_conduction_band_eV": 0.13}]}, "ground_state": {"method": "r²SCAN+rVV10", "program": "our DFT code", "energy_above_hull_meV_per_atom": 23, "magnetic_order": "none"}, "notes_on_the_results": {"notes": ["Charges from +2 to 0 were calculated, in a supercell of 50 atoms whose images lie 10.9 Å apart. There, at one mean-value k-point, away from Γ, VASP relaxed eight defect structures with PBEsol, and then, with r²SCAN+rVV10, the best at each charge that the defect held. A relaxation stops, often at its first step in the second functional, once it is predicted to gain under 4 meV more in the first or 8 meV in the second, and that gain is counted. One that runs out of steps may have up to 50 meV left. The size correction (after Kumagai and Oba) uses a static permittivity of 13 to 83 by axis. Of two sites it is on the one that is lowest at a charge of +2, by 0.42 eV in PBEsol. Its other charges were started only there, and on another site its levels may differ.", "VASP then ran DD-RSH-CAM on three of the defect's structures and on the perfect cell, with the atoms held. Those are the states that were stable in r²SCAN or might become so, and the hybrid hasn't tested any other charge. The valence-band top is the perfect cell's highest level, moved by DD-RSH-CAM's own step from its k-point to the true top, and the gap of 1.0 eV is DD-RSH-CAM's by our DFT code. These values leave out spin–orbit coupling, which narrows the ground state's gap by 0.65 eV. The step from the perfect cell's highest filled level to the valence-band top is 0.25 eV, by two DD-RSH-CAM runs in our DFT code on r²SCAN+rVV10's structures: the perfect supercell at its one k-point, and the crystal's own cell on a k-mesh. Having only one k-point shifts that level, usually downwards through the exact exchange, and counting the step from it cancels that error. DD-RSH-CAM's share of exact exchange falls from 100% at short range to 7% at long range, which is the inverse of the crystal's electronic permittivity, and is half way between at 0.4 Å.", "As the Fermi level rises through the gap, the defect's charge goes from +2 to 0. (+2/0) lies 0.90 eV above the valence-band top and 0.13 eV below the conduction-band bottom. It takes more than one electron at once (negative U), and there the charge +1 lies 0.13 eV higher by a hydrogen-like estimate. No negative state was found to be stable in the gap.", "Counting from the valence-band top, the study from r²SCAN+rVV10's energies, in HSE06's gap of 1.1 eV, has (+2/0) at 0.81 eV. That puts (+2/0) 0.30 eV below HSE06's conduction-band bottom.", "At a charge of +2, its 3 nearest Bi (at first 2.84 Å away) move about 0.15 Å outwards. At a charge of 0, its 3 nearest Bi (at first 2.84 Å away) move about 0.15 Å inwards.", "No run was made at a negative charge, since the search stops where PBEsol shows no level of the defect's own for more electrons, so such a state isn't ruled out.", "The remaining notes are on the crystal's structure and ground state.", "The crystal lies 23 meV per atom above another structure of this formula, one built by analogy with a form of Bi₂Te₂S, in space group R-3m."]}, "run_times": {"this_property": ["Our DFT code, r²SCAN DFPT permittivity and Born charges with their ground state (5 atoms, 200 k-points, 675-point k-mesh for the density and further k-points of its own for the field's response): 57 s on 16 vCPUs (AMD EPYC).", "Our DFT code, RPA@r²SCAN dielectric matrix at one q-point with its ground state (5 atoms, 4 k-points, 1,261 empty bands, 150 eV screening cutoff): 10 s on 16 vCPUs (AMD EPYC).", "Our DFT code, DD-RSH-CAM single point (5 atoms, 121 k-points): 48 s on 16 vCPUs (AMD EPYC).", "Our DFT code, DD-RSH-CAM's screened stand-in single point with band energies (5 atoms, 121 k-points, bands at 5 k-points): 93 s on 16 vCPUs (AMD EPYC).", "Our DFT code, r²SCAN single point, 2 runs (5 atoms): 7 s (100 k-points) and 9 s (338 k-points) on 4 vCPUs (AMD EPYC).", "Our DFT code, r²SCAN single point with band energies, 2 runs (5 atoms, 200 k-points): 10 s (bands at 7 k-points) and 19 s (bands at 104 k-points) on 4 vCPUs (AMD EPYC).", "Our DFT code, HSE06 single point with band energies (5 atoms, 121 k-points, bands at 5 k-points): 90 s on 16 vCPUs (AMD EPYC).", "Our DFT code, r²SCAN single point with band energies (5 atoms, 144 k-points, bands at 4 k-points): 7 s on 4 vCPUs (AMD EPYC).", "Our DFT code, r²SCAN DFPT Γ-point phonons, permittivity and Born charges with their ground state (5 atoms, 200 k-points, 675-point k-mesh for the density and further k-points of its own for the field's response): 69 s on 16 vCPUs (AMD EPYC).", "pydefect, finite-size charge corrections, 9 runs: 2 to 3 s each on 4 vCPUs, summing to 25 s.", "Our DFT code, DD-RSH-CAM single point of the perfect supercell for the step to the valence-band top (50 atoms, 1 k-point): 33 s on 16 vCPUs (Intel Xeon).", "Our DFT code, DD-RSH-CAM single point with band edges for the step to the valence-band top (5 atoms, 147 k-points): 38 s on 16 vCPUs (Intel Xeon).", "Its runs, timed or not, include those on the perfect crystal, and the semilocal search for the defect's structures."]}}